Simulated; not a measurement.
{"formula": "C10H16Cl2Si2", "space_group": "P2_1/c", "property": "Bader charges", "method": {"name": "r²SCAN+rVV10, with Bader's analysis of the density", "program": "our DFT code", "known_error": "In our tests on over 100 crystals, our DFT code's and VASP's mean charges of an element differed by 0.01 e in the median, and by about 0.3 e at most, in perchlorates, where our DFT code's match a calculation with all the electrons."}, "notes": ["Sites are numbered by element in the order of the structure's list, and are given only where an element's atoms differ by 0.05 e or more.", "A Bader charge is not an oxidation state: in a salt it's usually smaller, and in an alloy it also counts how the atoms share the space.", "Our own script averages the atoms' charges, and gives any maximum of the density on a bond between two like atoms of a non-metal or metalloid to those atoms.", "The remaining notes are on the crystal's structure and ground state.", "In a crystal of molecules, the gap in r²SCAN+rVV10 was typically 35 to 45% narrower than by G₀W₀ in our tests."], "structure": {"cell": {"a": 6.351, "b": 10.115, "c": 11.491, "beta": 117.14}, "sites": [["Si", "4e", 0.1023, 0.2176, 0.2316], ["C", "4e", 0.0415, 0.0949, 0.0988], ["C", "4e", 0.1642, 0.7542, 0.248], ["C", "4e", 0.1852, 0.5436, 0.4774], ["C", "4e", 0.2257, 0.0494, 0.0743], ["C", "4e", 0.3543, 0.1637, 0.3869], ["H", "4e", 0.1216, 0.6749, 0.6688], ["H", "4e", 0.2249, 0.6633, 0.2214], ["H", "4e", 0.3085, 0.7047, 0.8361], ["H", "4e", 0.3324, 0.5771, 0.4615], ["H", "4e", 0.3123, 0.0684, 0.4163], ["H", "4e", 0.4042, 0.086, 0.1329], ["H", "4e", 0.3819, 0.235, 0.4639], ["H", "4e", 0.5186, 0.1537, 0.3791], ["Cl", "4e", 0.2029, 0.1079, 0.6718]], "relaxed_in": "r²SCAN+rVV10", "starting_structure": "a measured one from the Crystallography Open Database"}, "values": {"mean_charges_e": {"Si": 2.94, "C": -0.49, "H": 0.04, "Cl": -0.8}, "charges_of_unlike_sites_e": {"C1": -0.7, "C2": -0.84, "C3": -0.05, "C4": -0.05, "C5": -0.82}, "mean_basin_volumes_Å3": {"Si": 4.6, "C": 13.2, "H": 6.9, "Cl": 36.4}}, "ground_state": {"method": "r²SCAN+rVV10", "program": "our DFT code", "energy_above_hull_meV_per_atom": 70, "magnetic_order": "none"}, "run_times": {"this_property": ["Our DFT code, r²SCAN+rVV10 single point with Bader charges (60 atoms, 60 k-points): 26 s on 16 vCPUs (AMD EPYC)."]}}